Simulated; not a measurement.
{"material": "Pm-3m TiIr₃(100) on Pm-3m LiTl(100)", "family": "joints between two conductors", "design": {"substrate": "LiTl", "film": "TiIr3", "fit": 1}, "method": "One abrupt interface between two stoichiometric slabs in vacuum, at 0 K, with the film strained to the substrate. Indices are on the axes of each space group's standard setting. Each crystal was relaxed beforehand in r²SCAN+rVV10 in VASP. The learned potential PET-MAD ranked its faces and endings, and with D3 chose the arrangement, and but for magnetic metals and some other magnets set the film's thinning and inner displacements and each slab's far face, which DFT holds as they are. r²SCAN+rVV10 in our DFT code (PAW, 480 eV, dipole correction) relaxed up to 6 Å on each side of the interface, and the same atoms of each slab alone, for up to three pairs of endings. The values are those of the pair with the highest work of separation less the cost of its two cuts, which is the potential's less what the bare slabs gain in DFT.", "check_against_measurements": {"summary": "The works were compared with published values for 30 pairs. The 6 pairs of solid elements, whose values rest on estimated surface energies, were 0.27 J/m² off (root mean square), but the 24 of a metal on a carbide, nitride or boride, mostly measured as liquid drops and then raised by 28% (the median by which the solid metals' calculated surface energies exceed their liquids' measured surface tensions), were 1.3 J/m² too high on average, and their differences hardly beat predicting none (1.15 against 1.26 J/m²). The work functions of 41 faces, nearly all of elements, were 0.31 eV off, and 0.11 eV too low on average. Works between other compounds, and the distance, are unchecked. About a fifth of the library was added after this comparison: most of its magnets, ordered alloys and semimetals, every crystal of over 24 atoms, and those with Pr, Nd or a noble gas.", "properties": {"work of separation": {"bar": "missed, with an error in a change of 1.18 J/m², against a bar of 0.45 and 1.44 for predicting no change", "least_change_taken_as_resolved": "1.45 J/m²"}, "contact potential": {"bar": "missed, with an error in a change of 0.41 eV, against a bar of 0.30 and 0.82 for predicting no change", "least_change_taken_as_resolved": "0.45 eV"}}}, "warnings": ["Nothing tests how far the two crystals would react in time, or whether this interface could be grown. Other faces, endings or oxygen contents can give very different values."], "caution": "Some of these results are doubtful; see the notes after them.", "substrate": {"formula": "LiTl", "space_group": "Pm-3m", "lattice_lengths_A": [3.43, 3.43, 3.43], "face": "(100)", "cells_in_the_ending": 1, "outer_planes_before_relaxing": "Li, Tl at 1.7 Å", "on_the_relaxed_bare_face": "each element's outermost atom lies at a depth of 0.0 Å for Li and 1.7 Å for Tl", "bare_work_function_eV": 2.9}, "film": {"formula": "TiIr3", "space_group": "Pm-3m", "lattice_lengths_A": [3.841, 3.841, 3.841], "face": "(100)", "cells_in_the_ending": 1, "outer_planes_before_relaxing": "Ir₂, TiIr at 1.9 Å", "on_the_relaxed_bare_face": "each element's outermost atom lies at a depth of 0.0 Å for Ir and 1.8 Å for Ti", "note": "The lattice lengths are the unstrained crystal's, and the bare levels the strained film's.", "bare_work_function_eV": 5.18}, "fit": "4 cells of TiIr₃(100) on 5 of LiTl(100), with [001] along [012], in 58.8 Å² and 88 atoms; the film is strained by −0.2% and −0.2% in the plane and +0.2% along its normal", "values": {"work_of_separation_J_per_m2": 3.11, "shortest_distance_across_A": 2.5, "contact_potential_eV": 2.28}, "standard_errors": {}, "definitions": {"work_of_separation_J_per_m2": "The energy to part the interface into two relaxed slabs, with the film still strained.", "shortest_distance_across_A": "The shortest distance between an atom of the substrate and one of the film.", "contact_potential_eV": "The film's work function less the substrate's, on the bare faces that join."}, "search": ["the learned potential PET-MAD, with D3's dispersion, relaxed 32 placings of 4 pairs of endings, and has a work of separation of 3.21 J/m² for this one", "LiTl ends, before relaxing and in one cell of its face, in Li, Tl at 1.7 Å", "TiIr₃ ends, before relaxing and in one cell of its face, in Ir₂, TiIr at 1.9 Å"], "other_endings": ["in the same DFT with LiTl ending in Tl, Li at 1.7 Å, which ranks 0.17 J/m² behind: contact potential +1.30 eV and work of separation 2.96 J/m², with a bare work function of 3.87 eV for LiTl and Ir–Li nearest across (its joined cell's furthest atom, of Li, moved 2.13 Å; less sure, for a rearranged joined cell and the start of a reaction or of mixing)", "in the same DFT with TiIr₃ ending in TiIr, Ir₂ at 1.9 Å, which ranks 0.37 J/m² behind: contact potential +2.26 eV and work of separation 2.70 J/m², with a bare work function of 5.16 eV for TiIr₃ and Ir–Li nearest across (its joined cell's furthest atom, of Li, moved 3.39 Å; less sure, for a rearranged joined cell and a slab that may have changed form)"], "bonding": "shortest distance across 2.50 Å (Ir–Li, the film's atom first); contacts within 1.17 times their covalent radii and 0.7 Å of both atoms' shortest: Ir–Li 34.0 per nm² at 2.50–2.70 Å, Ir–Tl 20.4 per nm² at 2.81–3.05 Å", "structure": {"cell_A": [[3.43, 6.86, 0.0], [-6.86, 3.43, 0.0], [0.0, 0.0, 38.4]], "symbols": "Tl Li Tl Li Tl Li Tl Li Tl Li Tl Li Tl Li Tl Li Tl Li Tl Li Tl Li Tl Li Tl Li Tl Li Tl Li Tl Li Tl Li Tl Li Tl Li Tl Li Ti Ir Ir Ir Ti Ir Ir Ir Ti Ir Ir Ir Ti Ir Ir Ir Ti Ir Ir Ir Ti Ir Ir Ir Ti Ir Ir Ir Ti Ir Ir Ir Ti Ir Ir Ir Ti Ir Ir Ir Ti Ir Ir Ir Ti Ir Ir Ir", "substrate_atoms": 40, "positions_from_the_learned_potential_A": [[-1.72, 5.13, 7.57], [-3.43, 3.43, 9.44], [-1.72, 5.14, 11.01], [-3.43, 3.43, 12.72], [-1.71, 5.14, 14.44], [-3.12, 3.33, 16.48], [-2.06, 4.55, 18.98], [-4.61, 3.64, 19.47], [-1.72, 8.56, 7.57], [-3.43, 6.85, 9.44], [-1.72, 8.57, 11.01], [-3.43, 6.86, 12.72], [-1.71, 8.57, 14.44], [-3.5, 6.29, 16.63], [-2.06, 9.02, 17.3], [-2.92, 7.17, 19.47], [-5.14, 5.13, 7.57], [-3.43, 10.28, 9.44], [-5.15, 5.14, 11.01], [0.0, 0.0, 12.72], [-5.14, 5.14, 14.44], [0.14, 1.08, 16.76], [-5.49, 6.16, 19.02], [3.14, 6.31, 19.5], [1.71, 5.13, 7.57], [0.0, 3.43, 9.44], [1.71, 5.14, 11.01], [-0.0, 3.43, 12.72], [1.71, 5.14, 14.44], [-0.29, 3.86, 16.67], [1.88, 5.43, 17.35], [-1.16, 1.97, 19.46], [-1.72, 1.7, 7.57], [0.0, 6.85, 9.44], [-1.72, 1.71, 11.01], [-0.0, 6.86, 12.72], [-1.71, 1.71, 14.44], [-0.16, 7.01, 16.34], [-0.19, 7.85, 19.15], [0.52, 5.33, 19.59], [-2.9, 7.09, 30.72], [-0.32, 7.95, 30.83], [-2.04, 8.81, 28.93], [-1.18, 6.24, 28.93], [-2.9, 7.09, 26.94], [-0.32, 7.95, 27.0], [-2.03, 8.81, 25.07], [-1.18, 6.24, 25.07], [-2.9, 7.09, 23.12], [-0.32, 7.95, 23.13], [-2.04, 8.82, 21.29], [-1.19, 6.23, 21.28], [-4.61, 3.66, 30.72], [-2.03, 4.52, 30.83], [-3.75, 5.38, 28.93], [-2.89, 2.81, 28.93], [-4.61, 3.66, 26.94], [-2.04, 4.52, 27.0], [-3.75, 5.38, 25.07], [-2.89, 2.81, 25.08], [-4.6, 3.67, 23.11], [-2.05, 4.52, 23.13], [-3.75, 5.38, 21.25], [-2.89, 2.81, 21.28], [0.53, 5.38, 30.72], [3.11, 6.23, 30.83], [1.39, 7.09, 28.93], [2.25, 4.52, 28.93], [0.53, 5.38, 26.94], [3.11, 6.24, 27.0], [1.39, 7.09, 25.07], [2.25, 4.52, 25.07], [0.52, 5.37, 23.11], [3.11, 6.24, 23.13], [1.42, 7.09, 21.3], [2.26, 4.53, 21.28], [-1.18, 1.95, 30.72], [1.4, 2.8, 30.83], [-0.32, 3.66, 28.93], [0.54, 1.09, 28.93], [-1.18, 1.95, 26.94], [1.39, 2.81, 27.0], [-0.32, 3.66, 25.07], [0.54, 1.09, 25.07], [-1.19, 1.96, 23.13], [1.4, 2.81, 23.13], [-0.33, 3.65, 21.28], [0.53, 1.09, 21.28]], "relaxed_positions_A": [[-1.72, 5.13, 7.57], [-3.43, 3.43, 9.44], [-1.72, 5.14, 11.01], [-3.43, 3.43, 12.72], [-1.71, 5.14, 14.44], [-3.15, 3.32, 16.52], [-2.05, 4.56, 19.0], [-4.61, 3.65, 19.52], [-1.72, 8.56, 7.57], [-3.43, 6.85, 9.44], [-1.72, 8.57, 11.01], [-3.43, 6.86, 12.72], [-1.71, 8.57, 14.44], [-3.49, 6.24, 16.71], [-2.09, 8.97, 17.35], [-2.92, 7.17, 19.53], [-5.14, 5.13, 7.57], [-3.43, 10.28, 9.44], [-5.15, 5.14, 11.01], [0.0, 0.0, 12.72], [-5.14, 5.14, 14.44], [0.13, 1.07, 16.81], [-5.49, 6.16, 19.04], [3.15, 6.32, 19.53], [1.71, 5.13, 7.57], [0.0, 3.43, 9.44], [1.71, 5.14, 11.01], [0.0, 3.43, 12.72], [1.71, 5.14, 14.44], [-0.32, 3.87, 16.72], [1.87, 5.43, 17.39], [-1.15, 1.97, 19.53], [-1.72, 1.7, 7.57], [0.0, 6.85, 9.44], [-1.72, 1.71, 11.01], [0.0, 6.86, 12.72], [-1.71, 1.71, 14.44], [-0.17, 6.98, 16.33], [-0.16, 7.84, 19.16], [0.53, 5.33, 19.67], [-2.89, 7.1, 30.76], [-0.31, 7.95, 30.86], [-2.03, 8.81, 28.96], [-1.17, 6.24, 28.96], [-2.89, 7.1, 26.98], [-0.32, 7.96, 27.04], [-2.03, 8.81, 25.12], [-1.18, 6.24, 25.11], [-2.89, 7.1, 23.21], [-0.32, 7.96, 23.16], [-2.04, 8.83, 21.33], [-1.2, 6.24, 21.31], [-4.6, 3.67, 30.76], [-2.03, 4.52, 30.86], [-3.74, 5.38, 28.96], [-2.89, 2.81, 28.96], [-4.61, 3.67, 26.98], [-2.03, 4.53, 27.04], [-3.75, 5.38, 25.12], [-2.89, 2.81, 25.12], [-4.59, 3.67, 23.19], [-2.04, 4.53, 23.15], [-3.75, 5.39, 21.28], [-2.89, 2.81, 21.3], [0.54, 5.38, 30.76], [3.12, 6.24, 30.86], [1.4, 7.1, 28.96], [2.26, 4.53, 28.96], [0.54, 5.38, 26.98], [3.11, 6.24, 27.04], [1.4, 7.1, 25.12], [2.25, 4.52, 25.12], [0.53, 5.38, 23.18], [3.12, 6.24, 23.16], [1.43, 7.09, 21.36], [2.26, 4.53, 21.34], [-1.17, 1.95, 30.76], [1.4, 2.81, 30.86], [-0.31, 3.67, 28.96], [0.54, 1.1, 28.96], [-1.18, 1.95, 26.98], [1.4, 2.81, 27.04], [-0.32, 3.67, 25.12], [0.54, 1.1, 25.12], [-1.17, 1.96, 23.2], [1.4, 2.82, 23.16], [-0.32, 3.65, 21.31], [0.54, 1.09, 21.34]], "largest_force_eV_per_A": 0.023}, "notes_on_the_results": {"warnings": ["The joined cell has rearranged, moving an atom of Tl in LiTl by 2.4 Å, and another search could end elsewhere.", "In the joined cell, through much of the slab of LiTl, some distances between neighbours have changed by about 0.6 Å beyond any strain, so it may no longer have the structure that is named."]}, "run_times": ["structure search with the learned potential PET-MAD and D3 (88 atoms): 148 s on 16 vCPUs (AMD EPYC).", "r²SCAN+rVV10 relaxation of a slab in our DFT code, 7 runs (40 to 88 atoms): 50 to 162 s each on 16 vCPUs (AMD EPYC, Intel Xeon).", "r²SCAN+rVV10 single point of a slab in our DFT code, 7 runs (40 to 88 atoms): 13 to 129 s each on 16 vCPUs (AMD EPYC, Intel Xeon)."]}